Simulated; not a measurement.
{"formula": "Ag3RuI2Cl6", "space_group": "C2/m", "property": "orbital make-up of the electronic states", "method": {"name": "r²SCAN+rVV10, with Löwdin's projections of the states", "program": "our DFT code", "known_error": "In our tests on 61 crystals, our DFT code and VASP agreed within 0.05 eV on a centre and 1 point on a share nine times in ten, but another choice of orbitals often changes a share by 10 to 60% of itself, and typically moves a centre by 0.1 eV, or by 0.3 for an early metal's d and 0.7 for a metal's p."}, "notes": ["Our DFT code projects the states on free atoms' orbitals, made orthogonal by Löwdin's method, and our own script averages over energy, so counts and shares are approximate.", "A shell's centre is the mean energy of the middle 80% of its filled states, over all its element's atoms, and its marks are the means around their 10% and 90% points. Its count includes its share of the bonds, so a formally empty shell has one too.", "Energies are from the Fermi level, and states are counted down to −12 eV, or −17 for I 5p and Cl 3p. A shell may have gaps between its marks, so its centre is a mean and needn't be a level. Weight in a distant band can pull a mark far out, and the centre too.", "Densities of states are of both spins, and are converged to about 5%, except beside narrow peaks and in dips. Those at the Fermi level are averaged over about 0.1 eV, so beside a steep edge they take in its tail.", "The rest of the states lies in shells that aren't named, such as most elements' outer s, or in no orbital, as between the atoms. Most metals' empty p shells aren't projected on, so their neighbours' counts and shares take in part of that weight.", "These states are calculated without spin–orbit coupling, which would split I 5p.", "The remaining notes are on the crystal's structure and ground state.", "A non-collinear magnetic order, of which none was calculated, may be lower.", "Without a U, r²SCAN+rVV10 can turn an insulating oxide or halide with moments into a metal.", "The magnetic orders were compared without spin–orbit coupling, which is strong on Ru, and can change which is lowest.", "r²SCAN+rVV10 can give a metal moments that are too large, or that the real one lacks, and can choose the wrong order."], "structure": {"cell": {"a": 14.092, "b": 7.302, "c": 5.834, "beta": 91.24}, "sites": [["Ag", "2a", 0, 0, 0], ["Ag", "4f", 0.25, 0.25, 0.5], ["Ru", "2d", 0, 0.5, 0.5], ["I", "4i", 0.1869, 0, 0.1768], ["Cl", "4i", 0.3678, 0, 0.7332], ["Cl", "8j", 0.0731, 0.273, 0.7215]], "relaxed_in": "r²SCAN+rVV10", "starting_structure": "a calculated one from the Alexandria database"}, "values": {"filled_shells": {"Ag 4d": {"electrons_per_atom": 9.8, "centre_eV": -3.0, "lower_mark_eV": -4.3, "upper_mark_eV": -1.4}, "Ru 4d": {"electrons_per_atom": 6.3, "centre_eV": -3.51, "lower_mark_eV": -5.5, "upper_mark_eV": -0.8}, "I 5p": {"electrons_per_atom": 5.3, "centre_eV": -2.14, "lower_mark_eV": -4.6, "upper_mark_eV": -0.5}, "Cl 3p": {"electrons_per_atom": 5.4, "centre_eV": -3.32, "lower_mark_eV": -5.3, "upper_mark_eV": -1.2}}, "states_at_the_fermi_level_per_eV_per_atom": 0.4, "mean_states_per_eV_per_atom_in_ranges_from_the_fermi_level": {"−1.5 to 0 eV": 0.79, "−0.3 to 0 eV": 0.44, "0 to 0.3 eV": 0.52, "0 to 1.5 eV": 0.17}, "shares_at_the_fermi_level_percent": {"I 5p": 27, "Cl 3p": 26, "Ru 4d": 26, "Ag 4d": 18, "the rest": 3}, "states_at_the_fermi_level_per_eV_per_atom_of_its_element": {"Ag 4d": 0.28, "Ru 4d": 1.23, "I 5p": 0.65, "Cl 3p": 0.21}}, "ground_state": {"method": "r²SCAN+rVV10", "program": "our DFT code", "energy_above_hull_meV_per_atom": 11, "magnetic_order": "antiferromagnetic"}, "notes_on_the_results": {"notes": ["Within 1.5 eV of the Fermi level the density of states, per eV and atom and averaged over about 0.1 eV, is highest (1.45) at the lower end of that range. Unaveraged, it is under 0.002, as in a gap or a very light band, from about +0.52 to +1.67 eV."]}, "run_times": {"this_property": ["Our DFT code, r²SCAN+rVV10 single point with density of states (24 atoms, 6×6×6 k-mesh, 11×11×11 k-mesh for the density of states, spin-polarised): 9.0 min on 16 vCPUs (Intel Xeon)."]}}